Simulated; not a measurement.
{"formula": "Pb5S2I6", "space_group": "C2/m", "property": "relaxed structure and ground state", "method": {"name": "vdW-DF3-opt2", "program": "VASP 6.6.1", "in_general": "The crystal is relaxed with density functional theory in VASP, a plane-wave PAW code, using vdW-DF3-opt2, a nonlocal van der Waals functional, with spin. DFT starts from a learned potential's guess (PET-MAD or PET-OMat) where that lies near the starting structure, and from the starting structure too where the guess goes far. A few collinear magnetic orders are tried wherever a moment survives, and the relaxation keeps the starting symmetry unless such an order lowers it. All this is at 0 K, for perfectly ordered crystals, without zero-point energy, spin–orbit coupling or a Hubbard U. VASP gives the energies, forces and stresses, and our own optimiser moves the atoms and the cell, with the stress corrected for the finite cutoff.", "caveats": ["Spin–orbit coupling, which is left out, may narrow this gap. In our tests on 186 insulators with lead, pooled over methods from PBE and r²SCAN to hybrids and G₀W₀, it took 0.3 eV off the gap in the median, and up to 1.4."]}, "structure": {"cell": {"a": 14.369, "b": 4.444, "c": 14.63, "beta": 97.96}, "sites": [["Pb", "2a", 0, 0, 0], ["Pb", "4i", 0.1256, 0, 0.4633], ["Pb", "4i", 0.2157, 0, 0.7625], ["S", "4i", 0.2807, 0, 0.5956], ["I", "4i", 0.1178, 0, 0.2046], ["I", "4i", 0.3611, 0, 0.0636], ["I", "4i", 0.4274, 0, 0.3549]], "relaxed_in": "vdW-DF3-opt2", "starting_structure": "a measured one from the Crystallography Open Database", "before_relaxation": {"space_group": "C2/m", "cell": {"a": 14.338, "b": 4.437, "c": 14.552, "beta": 98.04}, "sites": [["Pb", "2a", 0, 0, 0], ["Pb", "4i", 0.1266, 0, 0.4633], ["Pb", "4i", 0.2164, 0, 0.7606], ["S", "4i", 0.2803, 0, 0.5943], ["I", "4i", 0.1185, 0, 0.2043], ["I", "4i", 0.3637, 0, 0.064], ["I", "4i", 0.4266, 0, 0.3565]]}}, "values": {"volume_Å3_per_atom": 35.59, "density_g_per_cm3": 6.68, "formation_energy_eV_per_atom": -0.611, "band_gap_eV": 1.7, "least_direct_gap_eV": 1.7, "magnetic_order": "none"}, "measured": ["Measured at an unlisted temperature: a = 14.338 Å, b = 4.437 Å, c = 14.552 Å and β = 98.04° (Zeitschrift für Naturforschung B 25, 223, 1970; COD 7222854). The relaxed volume is 0.9% larger. In the measured cell, the relaxed fractional coordinates put every atom within 0.04 Å of its measured place."], "notes_on_the_results": {"notes": ["Relaxed Pb₅S₂I₆: space group C2/m, 13 atoms in the primitive cell, 35.59 Å³ per atom, 6.68 g/cm³", "Neighbours: Pb1 has 6 I (4 at 3.21 and 2 at 3.23 Å) [PbI₆ octahedron]. Pb2 has 3 S (1 at 2.74 and 2 at 2.80 Å) and 5 I (2 at 3.63, 1 at 3.77 and 2 at 3.78 Å). Pb3 has 1 S at 2.73 Å and 6 I (2 at 3.25, 2 at 3.34 and 2 at 3.66 Å). S has 4 Pb (1 at 2.73, 1 at 2.74 and 2 at 2.80 Å). I1 has 4 Pb (1 at 3.23, 2 at 3.25 and 1 at 3.77 Å). I2 has 4 Pb (2 at 3.21 and 2 at 3.66 Å, the nearest two 88° apart). I3 has 6 Pb (2 at 3.34, 2 at 3.63 and 2 at 3.78 Å). The shortest Pb–Pb distance is 3.91 Å.", "The strongest bonds, judged by their lengths, form a three-dimensional network, which would be layers without the Pb–I bonds of 3.66 Å or more.", "Formation energy: −0.611 eV per atom, from fcc Pb (space group Fm-3m), orthorhombic S₈ (space group Fddd) and solid I₂ (space group Cmce).", "Magnetism: no moments survive from a start with parallel spins.", "Band gap (vdW-DF3-opt2): 1.70 eV, direct, at the zone-boundary point k = (1, 0, 0). Spin–orbit coupling, which is left out, may narrow this gap. In our tests on 186 insulators with lead, pooled over methods from PBE and r²SCAN to hybrids and G₀W₀, it took 0.3 eV off the gap in the median, and up to 1.4. Here k is in the reciprocal axes of the conventional cell."]}, "run_times": {"this_calculation": ["VASP, vdW-DF3-opt2 single point (13 atoms, 15 k-points, spin-polarised, light settings): 2.5 min on 16 vCPUs (AMD EPYC).", "The learned potential PET-OMat, finite-difference Hessian to precondition DFT's relaxation, 2 runs (13 atoms): 9 s each on 4 vCPUs (AMD EPYC).", "VASP, vdW-DF3-opt2 relaxation, 2 runs (13 atoms): 4.6 min (15 k-points, 5 steps) and 4.7 min (48 k-points, 3 steps) on 16 vCPUs (AMD EPYC).", "VASP, vdW-DF3-opt2 single point with band energies (13 atoms, 24 k-points, bands at 73 k-points): 4.0 min on 16 vCPUs (AMD EPYC).", "Together these used 4.2 vCPU-hours."]}}